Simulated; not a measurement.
{"formula": "TlNpBr6", "space_group": "C2/m", "property": "relaxed structure and formation energy", "method": {"name": "r²SCAN+rVV10", "program": "dft", "known_error": "On compounds of Pa to Cm in our tests, with or without rVV10, it missed over 50 measured formation enthalpies by 0.07 to 0.08 eV per atom and 147 volumes by 2.2% on average."}, "notes": ["A learned potential took the relaxation's first steps, and DFT finished it. No distortion of lower symmetry was looked for, except any that an order of spins or orbitals brings, so the crystal may be unstable against one.", "The values with spin–orbit coupling rest on a further run, with no atom moved and the spins started along c. All the others leave it out. With Pa to Cm we haven't tested the coupling's effect on the formation energy against measurement, and it can differ much between functionals and between programs.", "The hull is built from a list of measured and predicted phases of these elements, in the same method. Most of those were relaxed by a learned potential and then loosely by DFT, which in a few left the potential's cell as it was.", "In our tests the cohesive energies of Th to Cm missed by up to 1 eV per atom.", "Without spin–orbit coupling, which lowers free atoms of Tl, Pb, Bi and Po, the cohesive energy is too high.", "A label such as Br1 counts that element's sites, in the structure's order.", "The formation energy is relative to hcp Tl, α-Np and solid Br₂.", "Our list of phases has no other structure of this formula, so none was compared.", "A partly filled 5f shell has several states in r²SCAN, and a calculation can end in one that is up to 0.1 eV per atom above the lowest, with another gap and another ranking of the magnetic orders.", "The moments on neptunium are the spins alone, without the orbital moment, which opposes the spin and is usually as large or larger. The real moments on neptunium, and their order, may be quite different, or they may vanish.", "Neptunium has no stable isotope, so this crystal is radioactive.", "Its gap is called direct or indirect in the zone of the magnetic cell, which is twice as large as the crystal's primitive cell and folds its bands. r²SCAN puts the filled 5f levels of neptunium too high and the empty ones too low, so the real gap may be much wider than r²SCAN's, as it was by 1.5 to 2 eV in our tests of three dioxides.", "With spin–orbit coupling a gap in r²SCAN+rVV10 is usually too narrow, so it needn't be nearer the real one than the gap without.", "r²SCAN+rVV10 can choose the wrong magnetic order, or give one to a crystal that really has none."], "caution": "Some of these results are doubtful; see the notes after them.", "structure": {"cell": {"a": 7.915, "b": 10.909, "c": 6.769, "beta": 104.33}, "sites": [["Tl", "2a", 0, 0, 0], ["Np", "2d", 0, 0.5, 0.5], ["Br", "4i", 0.2189, 0, 0.651], ["Br", "8j", 0.1465, 0.3285, 0.7726]], "relaxed_in": "r²SCAN+rVV10", "before_relaxation": {"source": "a calculated one from the Alexandria database", "space_group": "C2/m", "cell": {"a": 7.766, "b": 12.14, "c": 7.424, "beta": 105.32}, "sites": [["Tl", "2a", 0, 0, 0], ["Np", "2d", 0, 0.5, 0.5], ["Br", "4i", 0.2509, 0, 0.6915], ["Br", "8j", 0.1856, 0.3433, 0.7288]]}}, "values": {"formation_energy_eV_per_atom": -1.221, "energy_above_hull_meV_per_atom": 61, "cohesive_energy_eV_per_atom": 3.24, "band_gap_eV": 0.87, "gap_is_direct": true, "least_direct_gap_eV": 0.87, "density_g_per_cm3": 5.4, "volume_Å3_per_atom": 35.39, "magnetic_order": "antiferromagnetic", "kind_of_order_is_decided_in_this_method": true, "net_moment_μB_per_formula_unit": 0.0, "formation_energy_with_spin_orbit_eV_per_atom": -1.208, "band_gap_with_spin_orbit_eV": 0.62, "dimensions_of_bonding": 2, "is_polar": false, "nearest_neighbours_Å": {"Np–Br": 2.67, "Tl–Br": 3.26}, "neighbours": {"Tl": "6 Br (2 at 3.26 and 4 at 3.40 Å)", "Np": "6 Br (2 at 2.67 and 4 at 2.68 Å) [NpBr₆ octahedron]", "Br1": "1 Np at 2.67 Å and 1 Tl at 3.26 Å", "Br2": "1 Np at 2.68 Å and 1 Tl at 3.40 Å"}, "lowest_mixture_of_other_formulas": [{"formula": "NpBr4", "space_group": "I4_1/a", "share_of_atoms": 0.469, "formation_energy_eV_per_atom": -1.599, "structure_is_by_analogy": true}, {"formula": "Tl2NpBr6", "space_group": "P2_1/c", "share_of_atoms": 0.281, "formation_energy_eV_per_atom": -1.379, "structure_is_from": "Alexandria"}, {"formula": "TlBr3", "space_group": "C2/m", "share_of_atoms": 0.25, "formation_energy_eV_per_atom": -0.577, "structure_is_by_analogy": true}], "energy_above_that_mixture_meV_per_atom": 61}, "notes_on_the_results": {"notes": ["The crystal's relaxation moved far from the starting structure.", "Through its 6 Br, Tl shares edges with 2 Np, and corners with 2 Np. Through its 6 Br, Np shares edges with 2 Tl, and corners with 2 Tl.", "The strongest bonds, judged by their lengths, form layers, and the shortest contact between those is Br–Br at 3.55 Å.", "Spin–orbit coupling changes the gap by at most a third, and on average narrows the direct gaps by under a third of the least one, so the bands are taken not to be inverted by it.", "A run with spin–orbit coupling can settle in several states, so it was started both afresh and from the saved density of a run without the coupling. The start from the density gives the values with the coupling, since it ended 42 meV per Np atom below the fresh start, which had a gap of 0.59 eV. These starts can't rule out a still lower state. Each run that read the density was on the DFT code, and its time includes a repeat of the run that saved it."]}, "run_times": {"relaxation_and_ground_state": ["The learned potential PET-OMat, first guess at the structure, which DFT may not use (8 atoms): 8 s on 4 vCPUs (AMD EPYC).", "r²SCAN+rVV10 single point, 3 runs (8 atoms): from 30 s (84 k-points, light settings) to 2.2 min (3×3×3 k-mesh, spin-polarised) on 4 vCPUs (Intel Xeon), summing to 3.6 min.", "r²SCAN+rVV10 single point, 17 runs (spin-polarised): from 10 s (8 atoms, 84 k-points, light settings) to 57 s (16 atoms, 48 k-points, light settings) on 16 vCPUs, summing to 7.7 min.", "r²SCAN+rVV10 relaxation, 5 runs (spin-polarised): from 48 s (8 atoms, 84 k-points, 2 steps) to 2.9 min (8 atoms, 60 k-points, 16 steps) on 16 vCPUs, summing to 7.5 min.", "r²SCAN+rVV10 single point with band energies, 3 runs (16 atoms, spin-polarised): from 53 s (24 k-points, bands at 9 k-points) to 96 s (72 k-points, bands at 93 k-points) on 16 vCPUs (Intel Xeon), summing to 3.4 min.", "r²SCAN+rVV10+SOC single point with band energies, 2 runs (16 atoms, 24 k-points): 3.5 min (bands at 9 k-points) and 26 min (with a search for the band edges over many further k-points) on 16 vCPUs (Intel Xeon).", "r²SCAN+rVV10+SOC single point with band energies, 2 runs (16 atoms, 24 k-points): 9.4 min (bands at 9 k-points) and 51 min (with a search for the band edges over many further k-points) on 4 vCPUs (Intel Xeon).", "Together these used 17 vCPU-hours."]}}